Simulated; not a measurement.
{"formula": "Cs2PbPuSe4", "space_group": "P2/m", "property": "band gap", "method": {"name": "HSE06, without phonons or spin–orbit coupling", "program": "dft", "known_error": "We have no test on such magnets, and in our tests on four magnetic dioxides of actinides HSE06 missed the measured gap by 0.3 eV on average."}, "notes": ["Whether the gap is direct is judged in the zone of the magnetic cell, which is twice as large as the crystal's primitive cell and folds its bands.", "Spin–orbit coupling, which is left out, splits a partly filled f shell, and may change this gap markedly.", "The remaining notes are on the crystal's structure and ground state.", "A partly filled 5f shell has several states in r²SCAN, and a calculation can end in one that is up to 0.1 eV per atom above the lowest, with another gap and another ranking of the magnetic orders.", "r²SCAN puts the filled 5f levels of plutonium too high and the empty ones too low, so the real gap may be much wider than r²SCAN's.", "r²SCAN+rVV10 can choose the wrong magnetic order, or give one to a crystal that really has none."], "caution": "The crystal's structure or ground state is in some doubt; see the notes after the results.", "structure": {"cell": {"a": 7.582, "b": 4.357, "c": 8.59, "beta": 106.76}, "sites": [["Cs", "1a", 0, 0, 0], ["Cs", "1e", 0.5, 0.5, 0], ["Pb", "1f", 0, 0.5, 0.5], ["Pu", "1g", 0.5, 0, 0.5], ["Se", "2m", 0.2553, 0, 0.6908], ["Se", "2n", 0.2893, 0.5, 0.3145]], "relaxed_in": "r²SCAN+rVV10", "starting_structure": "a calculated one from the Alexandria database"}, "values": {"band_gap_eV": 0.77, "gap_type": "indirect", "least_direct_gap_eV": 0.81, "band_gap_with_spin_orbit_eV": null}, "ground_state": {"method": "r²SCAN+rVV10", "program": "dft", "energy_above_hull_meV_per_atom": 0, "band_gap_eV": 0.32, "band_gap_with_spin_orbit_eV": 0.31, "magnetic_order": "antiferromagnetic"}, "notes_on_the_results": {"notes": ["HSE06 with spin–orbit coupling isn't set up here for magnets. The change that the coupling makes in r²SCAN+rVV10 would leave a gap of 0.76 eV, but what it does to this partly filled shell there needn't hold in HSE06.", "The remaining notes are on the crystal's structure and ground state.", "The ground state's moments on plutonium are the spins alone, without the orbital moments that spin–orbit coupling brings. The real moments on plutonium, and their order, may be quite different, or they may vanish."]}, "run_times": {"this_property": ["HSE06 single point with band energies (16 atoms, 18 k-points, bands at 7 k-points, spin-polarised): 26 min on 16 vCPUs (AMD EPYC).", "HSE06 single point with band energies (16 atoms, 18 k-points, bands at 7 k-points, spin-polarised): 14 min on 32 vCPUs (Intel Xeon).", "PBEsol+U single point, 2 runs (16 atoms, 6 k-points, spin-polarised): 16 to 44 s each on 4 vCPUs (AMD EPYC).", "PBEsol+U search for the lowest filling of the orbitals (16 atoms, 6 k-points, spin-polarised, light settings): 95 s on 4 vCPUs (AMD EPYC).", "Together these used 14 vCPU-hours."]}}